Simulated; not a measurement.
{"formula": "Bi4SnTe7", "space_group": "P-3m1", "property": "shifts of the vibrations at Γ with pressure", "method": {"name": "harmonic modes at Γ, from force constants by displacements in r²SCAN+rVV10, in cells with 2% less and more volume, with the shape and atoms relaxed", "program": "The DFT code, with our own scripts for the modes and their slopes", "known_error": "In our tests on 14 insulators without moments, half of 62 measured slopes, all under 10 cm⁻¹ per GPa, were met within 0.4, and nine in ten within 1.1."}, "notes": ["A Grüneisen parameter is −d ln ν/d ln V, and a slope is that times the frequency over the bulk modulus, both at zero pressure and 0 K.", "Under 50 cm⁻¹ neither a Grüneisen parameter nor a slope counts as a value, since a small error in the forces can change them much.", "In our tests, two codes' Grüneisen parameters differed by up to 0.15 for lines above 170 cm⁻¹, and mostly by up to 0.4 for those from 90 to 150, and none under 90 was compared. For a line near 90 cm⁻¹ that pressure softens fast, they were −5.9 and −4.4.", "Polar modes are taken at their transverse frequencies.", "The vibrations are calculated without spin–orbit coupling, which can shift them with such heavy atoms.", "The remaining notes are on the crystal's structure and ground state.", "Without spin–orbit coupling, the gap in r²SCAN+rVV10 of a compound of Pb, Bi or Po can be far wider than the real one, as it is in PbTe and Bi₂Te₃.", "With spin–orbit coupling a gap in r²SCAN+rVV10 is usually too narrow, so it needn't be nearer the real one than the gap without."], "caution": "Some of these results are doubtful; see the notes after them.", "structure": {"cell": {"a": 4.407, "c": 24.574}, "sites": [["Bi", "2d", "1/3", "2/3", 0.159], ["Bi", "2d", "1/3", "2/3", 0.4172], ["Sn", "1a", 0, 0, 0], ["Te", "1b", 0, 0, 0.5], ["Te", "2c", 0, 0, 0.2281], ["Te", "2d", "1/3", "2/3", 0.6523], ["Te", "2d", "1/3", "2/3", 0.9246]], "relaxed_in": "r²SCAN+rVV10", "starting_structure": "a calculated one from the Materials Project"}, "values": {"highest_mode_slope_cm-1_per_GPa": 2.3, "highest_mode_gruneisen_parameter": 0.5, "least_gruneisen_parameter_of_modes_from_50_cm-1": 0.4, "modes": [{"frequency_cm-1": 15, "symmetry": "Eu", "allowed_in": "infrared", "gruneisen_parameter": null, "slope_cm-1_per_GPa": null, "kinetic_energy_and_motion": "Bi 56%, Te 37%"}, {"frequency_cm-1": 22, "symmetry": "A2u", "allowed_in": "infrared", "gruneisen_parameter": null, "slope_cm-1_per_GPa": null, "kinetic_energy_and_motion": "Te 47%, Bi 47%"}, {"frequency_cm-1": 27, "symmetry": "Eg", "allowed_in": "Raman", "gruneisen_parameter": null, "slope_cm-1_per_GPa": null, "kinetic_energy_and_motion": "Bi 69%, Te 31%"}, {"frequency_cm-1": 38, "symmetry": "Eg", "allowed_in": "Raman", "gruneisen_parameter": null, "slope_cm-1_per_GPa": null, "kinetic_energy_and_motion": "Bi 72%, Te 28%"}, {"frequency_cm-1": 41, "symmetry": "A1g", "allowed_in": "Raman", "gruneisen_parameter": null, "slope_cm-1_per_GPa": null, "kinetic_energy_and_motion": "Bi 54%, Te 46%"}, {"frequency_cm-1": 53, "symmetry": "Eu", "allowed_in": "infrared", "gruneisen_parameter": 1.9, "slope_cm-1_per_GPa": 3.4, "kinetic_energy_and_motion": "Te 46%, Bi 43%; stretches Bi–Te"}, {"frequency_cm-1": 59, "symmetry": "A1g", "allowed_in": "Raman", "gruneisen_parameter": 1.6, "slope_cm-1_per_GPa": 3.1, "kinetic_energy_and_motion": "Bi 54%, Te 46%"}, {"frequency_cm-1": 61, "symmetry": "Eu", "allowed_in": "infrared", "gruneisen_parameter": 2.5, "slope_cm-1_per_GPa": 5.1, "kinetic_energy_and_motion": "Sn 56%, Te 34%"}, {"frequency_cm-1": 74, "symmetry": "Eu", "allowed_in": "infrared", "gruneisen_parameter": 3.4, "slope_cm-1_per_GPa": 8.5, "kinetic_energy_and_motion": "Te 65%, Bi 27%; stretches Bi–Te"}, {"frequency_cm-1": 82, "symmetry": "A2u", "allowed_in": "infrared", "gruneisen_parameter": 0.7, "slope_cm-1_per_GPa": 2.0, "kinetic_energy_and_motion": "Te 60%, Sn 23%, Bi 16%"}, {"frequency_cm-1": 93, "symmetry": "Eg", "allowed_in": "Raman", "gruneisen_parameter": 1.4, "slope_cm-1_per_GPa": 4.5, "kinetic_energy_and_motion": "Te 81%, Bi 19%; stretches Bi–Te"}, {"frequency_cm-1": 103, "symmetry": "Eg", "allowed_in": "Raman", "gruneisen_parameter": 0.6, "slope_cm-1_per_GPa": 2.1, "kinetic_energy_and_motion": "Te 86%"}, {"frequency_cm-1": 103, "symmetry": "Eu", "allowed_in": "infrared", "gruneisen_parameter": 0.6, "slope_cm-1_per_GPa": 2.2, "kinetic_energy_and_motion": "Te 93%"}, {"frequency_cm-1": 108, "symmetry": "Eu", "allowed_in": "infrared", "gruneisen_parameter": 1.0, "slope_cm-1_per_GPa": 3.5, "kinetic_energy_and_motion": "Te 77%"}, {"frequency_cm-1": 109, "symmetry": "Eg", "allowed_in": "Raman", "gruneisen_parameter": 1.0, "slope_cm-1_per_GPa": 3.7, "kinetic_energy_and_motion": "Te 74%, Bi 26%; stretches Bi–Te"}, {"frequency_cm-1": 111, "symmetry": "A2u", "allowed_in": "infrared", "gruneisen_parameter": 0.5, "slope_cm-1_per_GPa": 1.7, "kinetic_energy_and_motion": "Te 87%; stretches Bi–Te"}, {"frequency_cm-1": 113, "symmetry": "A1g", "allowed_in": "Raman", "gruneisen_parameter": 0.8, "slope_cm-1_per_GPa": 2.9, "kinetic_energy_and_motion": "Te 100%"}, {"frequency_cm-1": 126, "symmetry": "A2u", "allowed_in": "infrared", "gruneisen_parameter": 0.4, "slope_cm-1_per_GPa": 1.5, "kinetic_energy_and_motion": "Te 56%, Sn 30%"}, {"frequency_cm-1": 141, "symmetry": "A2u", "allowed_in": "infrared", "gruneisen_parameter": 0.6, "slope_cm-1_per_GPa": 2.7, "kinetic_energy_and_motion": "Te 47%, Bi 29%, Sn 24%"}, {"frequency_cm-1": 143, "symmetry": "A2u", "allowed_in": "infrared", "gruneisen_parameter": 0.6, "slope_cm-1_per_GPa": 3.0, "kinetic_energy_and_motion": "Te 53%, Bi 45%; stretches Bi–Te"}, {"frequency_cm-1": 144, "symmetry": "A1g", "allowed_in": "Raman", "gruneisen_parameter": 0.5, "slope_cm-1_per_GPa": 2.5, "kinetic_energy_and_motion": "Te 54%, Bi 46%; stretches Bi–Te"}, {"frequency_cm-1": 145, "symmetry": "A1g", "allowed_in": "Raman", "gruneisen_parameter": 0.5, "slope_cm-1_per_GPa": 2.3, "kinetic_energy_and_motion": "Te 53%, Bi 47%; stretches Bi–Te"}], "bulk_modulus_GPa": 30, "percent_change_of_axes_for_1_percent_of_volume": {"a": 0.19, "c": 0.62}}, "ground_state": {"method": "r²SCAN+rVV10", "program": "dft", "energy_above_hull_meV_per_atom": 1, "magnetic_order": "none"}, "notes_on_the_results": {"notes": ["The lowest frequency is too near zero to tell whether the crystal would distort, since for such a vibration a real one under 20 cm⁻¹ can't be told from an imaginary one.", "A separate calculation of its harmonic spectrum, by frozen waves, found no imaginary mode at its own wavevectors.", "The remaining notes are on the crystal's structure and ground state.", "Spin–orbit coupling takes the ground state's density of states at the Fermi level from 0.00 to 0.03 per eV per atom."]}, "run_times": {"this_property": ["r²SCAN+rVV10 relaxation in a fixed cell, 7 runs (12 atoms, 144 k-points): from 9 s (1 step) to 20 s (5 steps) on 16 vCPUs (AMD EPYC), summing to 93 s.", "r²SCAN+rVV10 finite-difference Γ-point phonons with their ground state, 4 runs (12 atoms): from 2.0 min (144 k-points) to 5.3 min (441 k-points) on 16 vCPUs (AMD EPYC), summing to 18 min.", "Together these used 5.1 vCPU-hours."]}}